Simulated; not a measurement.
{"formula": "BaAu3Si2", "space_group": "C2/m", "property": "plasma frequency and Fermi velocity", "method": {"name": "r²SCAN", "program": "The DFT code and BoltzTraP2 26.3.1", "known_error": "In our tests on 28 metals, its plasma frequencies missed the measured ones by 13% in the median and were mostly too high, most of all in the magnets Fe and FeSn, at 1.7 and 2.6 times the measured."}, "notes": ["BoltzTraP2 interpolated the bands from 440 irreducible k-points. The sums over the Fermi surface are at 300 K, without spin–orbit coupling. The plasma frequency is Drude's, unscreened. All electrons are taken to have one mean free path λ, which isn't calculated. Correlations that make electrons heavier are left out."], "values": {"plasma_frequency_eV": 3.27, "rms_fermi_velocity_1e5_m_per_s": 6.28, "resistivity_times_mean_free_path_1e-16_ohm_m2": 30.4, "lowest_plasma_frequency_eV": 2.84, "highest_plasma_frequency_eV": 3.87, "resistivity_times_mean_free_path_along_best_axis_1e-16_ohm_m2": 22.8, "resistivity_times_mean_free_path_along_worst_axis_1e-16_ohm_m2": 37.7}, "structure": {"cell": {"a": 12.596, "b": 4.705, "c": 4.831, "beta": 109.4}, "sites": [["Ba", "2a", 0, 0, 0], ["Au", "2d", 0, 0.5, 0.5], ["Au", "4i", 0.246, 0, 0.669], ["Si", "4i", 0.3042, 0, 0.2072]], "relaxed_in": "r²SCAN", "starting_structure": "a calculated one from the Alexandria database"}, "ground_state": {"method": "r²SCAN", "program": "dft", "energy_above_hull_meV_per_atom": 16, "magnetic_order": "none"}, "notes_on_the_results": {"notes": ["The plasma frequency is 3.87 eV at 6° from the normal to the bc plane, 3.01 at 6° from c and 2.84 along b, with a root mean square of 3.27. On their own k-mesh, these sums have 0.23 states per eV and atom at the Fermi level.", "The resistivity times λ is 22.8 × 10⁻¹⁶ Ω m² at 13° from the normal to the bc plane, 35.6 at 13° from c and 37.7 along b, with a harmonic mean of 30.4."]}, "run_times": {"this_property": ["r²SCAN single point with band energies, 3 runs (6 atoms, 360 k-points): from 10 s (bands at 164 k-points) to 11 s (bands at 440 k-points) on 16 vCPUs (AMD EPYC), summing to 31 s.", "BoltzTraP2, band interpolation and Boltzmann transport, 2 runs (6 atoms, 3 bands): 6 s (164 irreducible k-points) and 7 s (440 irreducible k-points) on 4 vCPUs (AMD EPYC).", "Together these used 9.1 vCPU-minutes."]}}